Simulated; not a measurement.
{"formula": "VAlB", "space_group": "Cmcm", "property": "relaxed structure and formation energy", "method": {"name": "r²SCAN", "program": "dft", "known_error": "On magnetic metals in our tests, it missed measured formation enthalpies by 0.08 eV per atom and volumes by 2% on average. Its competing phases and elements may have used any of our builds. Put on one zero, their energies agreed within 0.13 meV per atom in nine of ten, but about one magnetic run in fifty ended in another state."}, "notes": ["A learned potential took the relaxation's first steps, and DFT finished it. No distortion of lower symmetry was looked for, except any that an order of spins or orbitals brings, so the crystal may be unstable against one.", "The hull is built from a list of measured and predicted phases of these elements, in the same method. Most of those were relaxed by a learned potential and then loosely by DFT, which in a few left the potential's cell as it was.", "In our tests the cohesive energies of 22 transition metals missed by 0.4 eV per atom on average, and a compound carries its elements' errors in proportion.", "The states at the Fermi level are averaged over about 0.1 eV.", "The formation energy is relative to bcc V, fcc Al and α-rhombohedral B.", "Our list of phases has no other structure of this formula, so none was compared."], "caution": "Some of these results are doubtful; see the notes after them.", "structure": {"cell": {"a": 3.075, "b": 14.08, "c": 3.002}, "sites": [["V", "4c", 0, 0.0834, 0.25], ["Al", "4c", 0, 0.3063, 0.25], ["B", "4c", 0, 0.4677, 0.25]], "relaxed_in": "r²SCAN", "before_relaxation": {"source": "a calculated one from the Alexandria database", "space_group": "Cmcm", "cell": {"a": 3.088, "b": 14.191, "c": 3.009}, "sites": [["V", "4c", 0, 0.0838, 0.25], ["Al", "4c", 0, 0.3066, 0.25], ["B", "4c", 0, 0.4682, 0.25]]}}, "values": {"formation_energy_eV_per_atom": -0.581, "energy_above_hull_meV_per_atom": 45, "cohesive_energy_eV_per_atom": 5.4, "band_gap_eV": 0.0, "states_at_fermi_level_per_eV_per_atom": 0.52, "unenhanced_sommerfeld_coefficient_mJ_per_K2_per_mol_of_atoms": 1.22, "density_g_per_cm3": 4.53, "volume_Å3_per_atom": 10.83, "magnetic_order": "ferromagnetic", "kind_of_order_is_decided_in_this_method": false, "net_moment_μB_per_formula_unit": 0.24, "dimensions_of_bonding": 3, "is_polar": false, "nearest_neighbours_Å": {"B–B": 1.75, "V–B": 2.24, "Al–B": 2.27}, "neighbours": {"V": "6 B (2 at 2.24 and 4 at 2.27 Å), 4 Al at 2.65 Å and 6 V (2 at 2.79, 2 at 3.00 and 2 at 3.08 Å)", "Al": "1 B at 2.27 Å, 4 V at 2.65 Å and 4 Al at 2.67 Å", "B": "2 B at 1.75 Å (118° apart), 6 V (2 at 2.24 and 4 at 2.27 Å) and 1 Al at 2.27 Å"}, "lowest_mixture_of_other_formulas": [{"formula": "V3B4", "space_group": "P-4m2", "share_of_atoms": 0.583, "formation_energy_eV_per_atom": -0.882, "structure_is_from": "our own calculations"}, {"formula": "VAl3", "space_group": "I4/mmm", "share_of_atoms": 0.333, "formation_energy_eV_per_atom": -0.336, "structure_is_from": "the Materials Project"}, {"formula": "Al", "share_of_atoms": 0.083}], "energy_above_that_mixture_meV_per_atom": 45}, "notes_on_the_results": {"notes": ["The relaxed crystal is itself among the listed phases, one from Alexandria.", "The magnetic order is undecided, since the lowest states are too close to rank with confidence. DFT often gives a metal weak moments that the real one lacks, so this one's may not be real."]}, "run_times": {"relaxation_and_ground_state": ["The learned potential PET-OMat, first guess at the structure, which DFT may not use (6 atoms): 9 s on 4 vCPUs (Intel Xeon).", "r²SCAN single point (6 atoms, 128 k-points, spin-polarised): 4 s on 4 vCPUs (AMD EPYC).", "r²SCAN single point (6 atoms, 1,512 k-points): 3 s on one H100 GPU.", "r²SCAN relaxation (6 atoms, 576 k-points, 6 steps): 3 s on one H100 GPU.", "r²SCAN relaxation (6 atoms, 1,512 k-points, 4 steps): 10 s on 4 vCPUs (Intel Xeon 6975P-C).", "r²SCAN single point, 10 runs (6 atoms): from 7 s (720 k-points, light settings) to 19 s (720 k-points, spin-polarised, light settings) on 4 vCPUs (AMD EPYC), summing to 2.1 min.", "r²SCAN single point, 8 runs (12 atoms, spin-polarised): from 7 s (360 k-points, light settings) to 19 s (640 k-points) on 16 vCPUs (AMD EPYC), summing to 80 s.", "r²SCAN relaxation (6 atoms, 576 k-points, spin-polarised, 5 steps): 9 s on 16 vCPUs (AMD EPYC).", "r²SCAN relaxation (6 atoms, 540 k-points, 7 steps): 13 s on 4 vCPUs (AMD EPYC).", "r²SCAN single point with band energies (6 atoms, 1,280 k-points, bands at 550 k-points, spin-polarised): 13 s on 16 vCPUs (AMD EPYC).", "Together these used 38 vCPU-minutes and 6 s of an H100."]}}